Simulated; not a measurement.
{"formula": "NaIn(TeO3)2", "space_group": "Pbca", "property": "the band gap in the modified Becke–Johnson potential, a semilocal stand-in for a hybrid", "method": {"name": "the mBJ potential, starting from the crystal as relaxed in r²SCAN", "program": "VASP 6.6.1", "run_in": "mBJ", "in_general": "Tran and Blaha's potential (2009) is made for gaps. It is self-consistent on the ground state's structure and magnetic order, without spin–orbit coupling. In our tests against measured gaps, it erred by 0.2 eV without bias for 29 common s–p semiconductors, where r²SCAN was 0.55 too low. mBJ averaged 0.7 too low for wide-gap insulators, 0.4 for empty d shells and 1.3 for copper(I). Open d shells can be far off. VASP gives the potential and its levels, and our own scripts find the band edges.", "caveats": ["The authors of mBJ fitted its two parameters to the measured band gaps of 23 solids, and this crystal may have been among them."]}, "structure": {"cell": {"a": 8.314, "b": 13.644, "c": 10.667}, "sites": [["Na", "8c", 0.1072, 0.1423, 0.2675], ["In", "8c", 0.2055, 0.0136, 0.0031], ["Te", "8c", 0.0305, 0.0813, 0.7183], ["Te", "8c", 0.1529, 0.745, 0.0176], ["O", "8c", 0.001, 0.5134, 0.6269], ["O", "8c", 0.0989, 0.7329, 0.6837], ["O", "8c", 0.1047, 0.5325, 0.1338], ["O", "8c", 0.1594, 0.1683, 0.0463], ["O", "8c", 0.1839, 0.5555, 0.8304], ["O", "8c", 0.236, 0.1385, 0.4757]], "relaxed_in": "r²SCAN", "starting_structure": "a measured one from the Crystallography Open Database"}, "values": {"band_gap_in_mBJ_in_eV": 4.2, "excess_of_the_least_direct_gap_over_the_band_gap_in_mBJ_in_eV": 0}, "notes_on_the_results": {"notes": ["Band gap in mBJ, by VASP, on the structure that r²SCAN gave: 4.20 eV, direct, at Γ.", "The potential's strength c, which follows from the cell's mean of |∇ρ|/ρ, is 1.42. Becke and Johnson's own potential has c = 1.", "Band gap in r²SCAN itself, by our DFT code in the ground state: 3.55 eV, direct, at Γ."]}, "run_times": {"this_calculation": ["VASP, mBJ ground state and band-edge search (80 atoms, 12 k-points): 3.8 h on 16 vCPUs (AMD EPYC)."]}}